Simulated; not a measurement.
{"formula": "CaYMg", "space_group": "P4/nmm", "property": "orbital make-up of the electronic states", "method": {"name": "r²SCAN, with Löwdin's projections of the states", "program": "our DFT code", "known_error": "In our tests on 61 crystals, our DFT code and VASP agreed within 0.05 eV on a centre and 1 point on a share nine times in ten, but another choice of orbitals often changes a share by 10 to 60% of itself, and typically moves a centre by 0.1 eV, or by 0.3 for an early metal's d and 0.7 for a metal's p."}, "notes": ["Our DFT code projects the states on free atoms' orbitals, made orthogonal by Löwdin's method, and our own script averages over energy, so counts and shares are approximate.", "A shell's centre is the mean energy of the middle 80% of its filled states, over all its element's atoms, and its marks are the means around their 10% and 90% points. Its count includes its share of the bonds, so a formally empty shell has one too.", "Energies are from the Fermi level, and states are counted down to −17 eV. A shell may have gaps between its marks, so its centre is a mean and needn't be a level. Weight in a distant band can pull a mark far out, and the centre too.", "Densities of states are of both spins, and are converged to about 5%, except beside narrow peaks and in dips. Those at the Fermi level are averaged over about 0.1 eV, so beside a steep edge they take in its tail.", "The rest of the states lies in shells that aren't named, such as most elements' outer s, or in no orbital, as between the atoms. Most metals' empty p shells aren't projected on, so their neighbours' counts and shares take in part of that weight.", "The empty d shell of Ca is projected on for the shares, and not for the counts.", "The d shells of Ca and Y are wide enough to take in part of the neighbours' states, so their weight in the filled states and at the Fermi level can be too high.", "The remaining notes are on the crystal's structure and ground state.", "r²SCAN can give a metal moments that are too large, or that the real one lacks, and can choose the wrong order."], "structure": {"origin_choice": 2, "cell": {"a": 3.896, "c": 12.912}, "sites": [["Ca", "2c", 0.25, 0.25, 0.1131], ["Y", "2c", 0.25, 0.25, 0.414], ["Mg", "2c", 0.25, 0.25, 0.7267]], "relaxed_in": "r²SCAN", "starting_structure": "a calculated one from the Alexandria database"}, "values": {"filled_shells": {"Y 4d": {"electrons_per_atom": 2.3, "centre_eV": -1.0, "lower_mark_eV": -2.4, "upper_mark_eV": -0.2}}, "states_at_the_fermi_level_per_eV_per_atom": 0.88, "mean_states_per_eV_per_atom_in_ranges_from_the_fermi_level": {"−1.5 to 0 eV": 0.82, "−0.3 to 0 eV": 0.94, "0 to 0.3 eV": 0.88, "0 to 1.5 eV": 1.02}, "shares_at_the_fermi_level_percent": {"Y 4d": 44, "Ca 3d": 28, "the rest": 28}, "states_at_the_fermi_level_per_eV_per_atom_of_its_element": {"Ca 3d": 0.73, "Y 4d": 1.18}}, "ground_state": {"method": "r²SCAN", "program": "our DFT code", "energy_above_hull_meV_per_atom": 26, "magnetic_order": "antiferromagnetic"}, "notes_on_the_results": {"notes": ["Within 1.5 eV of the Fermi level the density of states, per eV and atom and averaged over about 0.1 eV, is highest (1.44) at +1.40 eV. Within 1.5 eV of the Fermi level it is lowest (0.47) at the lower end of that range."]}, "run_times": {"this_property": ["Our DFT code, r²SCAN single point with density of states, 4 runs (12 atoms, 243 k-points, 867-point k-mesh for the density of states, spin-polarised): 42 to 53 s each on 16 vCPUs (AMD EPYC), summing to 3.0 min.", "Of these, the runs added for the analysis of the shells (methods run: r²SCAN) used 26 vCPU-minutes.", "Of these, the runs added for the analysis of the Fermi level (methods run: r²SCAN) used 23 vCPU-minutes.", "A calculation may also rest on runs that weren't added for it."]}}